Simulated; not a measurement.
{"formula": "AcAuZn", "space_group": "P6_3/mmc", "property": "orbital make-up of the electronic states", "method": {"name": "r²SCAN, with Löwdin's projections of the states", "program": "our DFT code", "known_error": "In our tests on 61 crystals, our DFT code and VASP agreed within 0.05 eV on a centre and 1 point on a share nine times in ten, but another choice of orbitals often changes a share by 10 to 60% of itself, and typically moves a centre by 0.1 eV, or by 0.3 for an early metal's d and 0.7 for a metal's p."}, "notes": ["Our DFT code projects the states on free atoms' orbitals, made orthogonal by Löwdin's method, and our own script averages over energy, so counts and shares are approximate.", "A shell's centre is the mean energy of the middle 80% of its filled states, over all its element's atoms, and its marks are the means around their 10% and 90% points. Its count includes its share of the bonds, so a formally empty shell has one too.", "In our tests against measurement (in arXiv:1505.05245 and arXiv:2007.11150), r²SCAN put the d states of Zn and Cd 1.6 to 3.2 eV too high.", "Energies are from the Fermi level, and states are counted down to −12 eV, or −17 for Ac 6d and Zn 3d. A shell may have gaps between its marks, so its centre is a mean and needn't be a level. Weight in a distant band can pull a mark far out, and the centre too.", "Densities of states are of both spins, and are converged to about 5%, except beside narrow peaks and in dips. Those at the Fermi level are averaged over about 0.1 eV, so beside a steep edge they take in its tail.", "The rest of the states lies in shells that aren't named, such as most elements' outer s, or in no orbital, as between the atoms. Most metals' empty p shells aren't projected on, so their neighbours' counts and shares take in part of that weight.", "The d shell of Ac is wide enough to take in part of the neighbours' states, so its weight in the filled states and at the Fermi level can be too high.", "The f shell of Ac is empty in the free atom, so its count is mixed in from other states, and its weight in the filled states and at the Fermi level depends much on the projection.", "These states are calculated without spin–orbit coupling, which would split Au 5d."], "values": {"filled_shells": {"Ac 6d": {"electrons_per_atom": 2.6, "centre_eV": -2.65, "lower_mark_eV": -6.3, "upper_mark_eV": -0.3}, "Ac 5f": {"electrons_per_atom": 0.5, "centre_eV": -2.63, "lower_mark_eV": -6.0, "upper_mark_eV": -0.3}, "Au 5d": {"electrons_per_atom": 9.6, "centre_eV": -5.0, "lower_mark_eV": -5.8, "upper_mark_eV": -4.4}, "Zn 3d": {"electrons_per_atom": 9.9, "centre_eV": -7.61, "lower_mark_eV": -7.7, "upper_mark_eV": -7.3}}, "states_at_the_fermi_level_per_eV_per_atom": 0.67, "mean_states_per_eV_per_atom_in_ranges_from_the_fermi_level": {"−1.5 to 0 eV": 0.48, "−0.3 to 0 eV": 0.53, "0 to 0.3 eV": 0.78, "0 to 1.5 eV": 0.75}, "shares_at_the_fermi_level_percent": {"Ac 6d": 58, "Ac 5f": 10, "Au 5d": 2, "the rest": 30}, "states_at_the_fermi_level_per_eV_per_atom_of_its_element": {"Ac 6d": 1.16, "Ac 5f": 0.2, "Au 5d": 0.05, "Zn 3d": 0.006}}, "structure": {"cell": {"a": 4.655, "c": 8.136}, "sites": [["Ac", "2a", 0, 0, 0], ["Au", "2c", "1/3", "2/3", 0.25], ["Zn", "2d", "1/3", "2/3", 0.75]], "relaxed_in": "r²SCAN", "starting_structure": "a guess, made by putting other elements into another crystal's structure, and relaxing or resizing it with learned potentials"}, "ground_state": {"method": "r²SCAN", "program": "our DFT code", "energy_above_hull_meV_per_atom": 0, "magnetic_order": "none"}, "notes_on_the_results": {"notes": ["Within 1.5 eV of the Fermi level the density of states, per eV and atom and averaged over about 0.1 eV, is highest (1.06) at +0.50 eV. It stays above half of that from −0.13 to +1.43 eV. Within 1.5 eV of the Fermi level it is lowest (0.18) at the lower end of that range."]}, "run_times": {"this_property": ["Our DFT code, r²SCAN single point with density of states (6 atoms, 405 k-points, 2,048-point k-mesh for the density of states): 70 s on 4 vCPUs (Intel Xeon)."]}}